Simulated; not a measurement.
{"material": "amorphous In₉₀Sn₅W₅ oxide", "family": "amorphous oxide semiconductors", "design": {"base": "In", "second": "Sn", "second_percent": 5, "third": "W", "third_percent": 5, "fourth": null, "fourth_percent": 0}, "nominal_atomic_percent": {"In": 34.62, "O": 61.54, "Sn": 1.92, "W": 1.92}, "method": "One cell of this glass, which learned potentials quenched from the melt and DFT then relaxed. One cell's values scatter about the glass's. Springs kept the hot anions from pairing. So fast a quench leaves more disorder than a real glass has, and the composition may really crystallise or unmix. VASP then calculated the cells in r²SCAN+rVV10 at one k-point, without spin. A cell counts as relaxed if no force is over 0.15 eV/Å. A learned potential proposes how the ions follow a strain or a field, and directions in which it slides are pinned. That can leave one cell's modulus a fifth too high. The moduli are Voigt's averages, an upper bound. Neighbours are counted within 1.32 times the cation's usual distance to its three nearest anions, and their means are over the cations. The mean bond length averages each kind of bond's median. The formation energy is from the elements' crystals and molecules, whose runs had their own cutoff and k-meshes, with no correction. The electrons' responses are plain r²SCAN's. The spectrum is of independent electrons on a finer mesh, with the empty bands raised by HSE06's shift. Tauc's line is fitted where α is 30,000 to 200,000 per cm, and no gap is given where it ends well below the cells' lowest transitions. The index is at 633 nm, from ε∞ in a finite field, with that spectrum's dispersion.", "check_against_measurements": {"summary": "Against measurements on dense films and bulk glasses of oxides and oxynitrides, this method's mean error, and its root-mean-square error in a change, were: density 1% low and 5% (45 cases); Young's modulus 18% low and 21% (29 cases); index 1% high and 3% (34 cases); dielectric constant κ 3% low and 37% (76 cases); Tauc gap 13% low and 23% (31 cases, and 1 with no value). Over amorphous materials of all sorts, they were 1% high and 2% for 50 bond lengths, and 1% high and 13% for 53 coordination numbers. No formation energy or thermal conductivity was compared.", "properties": {"density": {"bar": "met", "least_change_taken_as_resolved": "12%"}, "Young's modulus": {"bar": "missed, with an error in a change of 21% (23% among films), against a bar of 11% and 64% for predicting no change", "least_change_taken_as_resolved": "26%"}, "refractive index": {"bar": "missed, with an error in a change of 4.1% among films, against a bar of 3.5% and 19% for predicting no change", "least_change_taken_as_resolved": "7%"}, "dielectric constant κ": {"bar": "missed, with an error in a change of 37% (45% among films), against a bar of 15% and 90% for predicting no change", "least_change_taken_as_resolved": "57%"}, "mean bond length": {"bar": "missed, with an error in a change of 2.7% among films, against a bar of 2% and 22% for predicting no change", "least_change_taken_as_resolved": "4%"}, "mean coordination number": {"bar": "missed, with an error in a change of 13% (15% among films), against a bar of 10% and 69% for predicting no change", "least_change_taken_as_resolved": "17%"}}}, "atoms_in_the_cell": {"In": 34, "O": 61, "Sn": 2, "W": 2}, "density_g_per_cm3": 6.901, "youngs_modulus_gpa": 98.727, "mean_coordination": 5.605, "mean_bond_length_angstrom": 2.135, "formation_energy_ev_per_atom": -1.826, "bulk_modulus_gpa": 89.696, "shear_modulus_gpa": 37.494, "failures": [], "structure_from_the_learned_potential": {"cubic_cell_side_angstrom": 10.994, "positions_angstrom": {"In": [[10.961, 4.558, 10.534], [4.778, 10.781, 6.629], [10.849, 7.43, 9.012], [9.506, 7.436, 5.734], [0.953, 2.805, 7.616], [7.381, 9.139, 8.532], [9.333, 10.066, 3.567], [3.407, 8.195, 3.679], [8.79, 9.703, 0.521], [0.636, 10.922, 9.516], [4.145, 0.647, 3.02], [10.849, 6.902, 2.332], [5.597, 6.004, 10.339], [3.854, 3.232, 5.44], [1.127, 5.369, 5.268], [9.967, 1.559, 1.641], [6.473, 1.159, 0.472], [7.128, 1.716, 4.438], [1.712, 8.418, 6.442], [6.702, 4.858, 5.195], [5.525, 7.115, 6.912], [9.822, 10.638, 6.596], [5.339, 3.224, 8.288], [3.109, 8.7, 9.273], [1.09, 10.045, 1.617], [10.006, 2.662, 4.933], [8.628, 6.647, 10.959], [6.861, 7.391, 3.222], [1.483, 0.165, 4.74], [8.964, 4.584, 7.486], [5.565, 9.105, 0.767], [5.037, 4.094, 2.441], [2.767, 5.492, 8.235], [3.583, 0.799, 10.063]], "O": [[8.848, 2.716, 3.156], [9.724, 3.441, 0.717], [9.044, 5.947, 1.977], [3.663, 2.524, 1.886], [1.317, 4.255, 9.085], [3.463, 7.389, 7.571], [2.252, 10.211, 10.823], [2.361, 4.187, 6.562], [7.281, 5.069, 0.088], [10.675, 4.121, 6.3], [8.035, 6.054, 6.364], [9.59, 5.665, 9.179], [0.004, 0.33, 3.135], [0.113, 9.511, 5.341], [0.684, 3.596, 3.77], [9.066, 8.828, 7.254], [2.991, 9.967, 5.751], [5.225, 1.992, 9.987], [7.372, 8.037, 1.186], [1.88, 1.437, 8.957], [2.607, 10.147, 3.065], [9.934, 2.832, 8.49], [5.645, 6.774, 4.876], [9.823, 0.318, 8.553], [6.916, 10.131, 10.432], [5.551, 0.339, 4.518], [7.421, 0.621, 7.832], [4.183, 10.339, 8.696], [4.455, 1.867, 6.943], [0.302, 1.338, 6.131], [10.565, 10.963, 0.304], [8.385, 8.381, 4.216], [8.824, 0.582, 5.007], [4.327, 4.739, 9.353], [0.352, 6.852, 7.0], [6.602, 2.81, 1.704], [5.144, 8.549, 2.733], [6.061, 9.173, 6.902], [8.314, 1.499, 10.539], [8.052, 3.227, 5.738], [1.698, 4.704, 1.27], [6.802, 5.218, 3.047], [2.69, 1.827, 4.146], [9.136, 8.422, 9.901], [10.882, 6.589, 0.2], [1.142, 2.05, 1.553], [4.796, 0.068, 1.086], [4.258, 7.789, 10.815], [1.961, 7.614, 2.044], [7.457, 3.287, 8.494], [5.226, 4.72, 6.729], [4.463, 5.611, 1.152], [6.464, 7.19, 8.862], [2.383, 7.079, 4.98], [2.039, 6.837, 9.816], [8.231, 0.144, 1.973], [5.594, 3.175, 4.296], [10.307, 8.893, 1.984], [3.181, 4.435, 3.636], [1.085, 9.135, 8.457], [10.648, 6.403, 4.292]], "Sn": [[2.735, 6.438, 0.657], [8.124, 4.183, 1.8]], "W": [[2.009, 3.299, 2.515], [8.456, 1.72, 8.793]]}}, "structure_relaxed_by_dft": {"cubic_cell_side_angstrom": 10.969, "positions_angstrom": {"In": [[10.943, 4.539, 10.506], [4.787, 10.775, 6.646], [10.834, 7.413, 8.986], [9.488, 7.424, 5.715], [0.96, 2.794, 7.604], [7.377, 9.113, 8.521], [9.321, 10.038, 3.571], [3.424, 8.15, 3.658], [8.77, 9.671, 0.527], [0.627, 10.896, 9.504], [4.135, 0.644, 3.005], [10.832, 6.875, 2.316], [5.582, 6.001, 10.336], [3.843, 3.218, 5.431], [1.112, 5.351, 5.252], [9.949, 1.551, 1.633], [6.467, 1.155, 0.469], [7.116, 1.707, 4.4], [1.722, 8.4, 6.422], [6.683, 4.843, 5.181], [5.525, 7.094, 6.893], [9.817, 10.613, 6.589], [5.332, 3.237, 8.29], [3.105, 8.702, 9.243], [1.097, 9.998, 1.621], [9.983, 2.639, 4.927], [8.6, 6.624, 10.911], [6.841, 7.372, 3.203], [1.488, 0.162, 4.732], [8.94, 4.575, 7.462], [5.547, 9.091, 0.748], [5.028, 4.084, 2.424], [2.766, 5.491, 8.195], [3.569, 0.822, 10.078]], "O": [[8.822, 2.702, 3.151], [9.718, 3.431, 0.724], [9.037, 5.923, 1.951], [3.661, 2.518, 1.865], [1.329, 4.25, 9.06], [3.466, 7.388, 7.542], [2.244, 10.176, 10.803], [2.354, 4.174, 6.537], [7.257, 5.036, 0.087], [10.651, 4.101, 6.287], [8.002, 6.056, 6.346], [9.571, 5.646, 9.15], [0.01, 0.341, 3.132], [0.102, 9.468, 5.305], [0.651, 3.569, 3.748], [9.048, 8.807, 7.234], [2.981, 9.978, 5.779], [5.226, 1.999, 9.97], [7.349, 7.998, 1.164], [1.872, 1.45, 8.969], [2.607, 10.116, 3.074], [9.92, 2.811, 8.476], [5.6, 6.759, 4.843], [9.782, 0.302, 8.547], [6.906, 10.112, 10.409], [5.526, 0.356, 4.519], [7.367, 0.633, 7.817], [4.19, 10.346, 8.704], [4.45, 1.877, 6.941], [0.313, 1.32, 6.136], [10.538, 10.926, 0.317], [8.348, 8.362, 4.208], [8.807, 0.581, 5.007], [4.298, 4.742, 9.356], [0.368, 6.821, 6.982], [6.589, 2.793, 1.713], [5.146, 8.561, 2.718], [6.049, 9.148, 6.898], [8.321, 1.49, 10.537], [8.027, 3.212, 5.735], [1.68, 4.7, 1.263], [6.796, 5.205, 3.037], [2.673, 1.835, 4.124], [9.129, 8.41, 9.871], [10.872, 6.586, 0.184], [1.157, 2.028, 1.521], [4.769, 0.075, 1.067], [4.243, 7.777, 10.782], [1.962, 7.613, 2.026], [7.448, 3.299, 8.499], [5.209, 4.726, 6.729], [4.449, 5.625, 1.175], [6.471, 7.161, 8.851], [2.359, 7.06, 4.946], [2.031, 6.84, 9.77], [8.197, 0.132, 1.989], [5.573, 3.172, 4.285], [10.281, 8.865, 1.991], [3.156, 4.426, 3.617], [1.075, 9.129, 8.418], [10.601, 6.369, 4.272]], "Sn": [[2.716, 6.423, 0.635], [8.114, 4.166, 1.794]], "W": [[1.999, 3.281, 2.51], [8.431, 1.716, 8.778]]}}, "run_times": ["melt and quench on the learned potential PET-MAD-S 1.6 (with VASP's single points, to correct its pressure), 6 runs (99 to 101 atoms): 3,259 to 5,872 s each on 16 vCPUs (AMD EPYC).", "r²SCAN+rVV10 relaxation in VASP, 6 runs (99 to 101 atoms): 1,490 to 2,170 s each on 16 vCPUs (AMD EPYC, Intel Xeon).", "r²SCAN response to a field in VASP, 4 runs (99 to 101 atoms): 1,986 to 3,754 s each on 16 vCPUs (AMD EPYC).", "r²SCAN+rVV10 force constants in VASP, 4 runs (99 to 101 atoms): 904 to 1,573 s each on 16 vCPUs (AMD EPYC, Intel Xeon).", "r²SCAN+rVV10 elastic constants in VASP, 6 runs (99 to 101 atoms): 1,537 to 2,267 s each on 16 vCPUs (AMD EPYC, Intel Xeon).", "HSE06 levels in VASP, 4 runs (99 to 101 atoms): 292 to 334 s each on 16 vCPUs (AMD EPYC).", "r²SCAN optical spectrum in VASP, 4 runs (99 to 101 atoms): 1,619 to 2,103 s each on 16 vCPUs (AMD EPYC, Intel Xeon)."]}